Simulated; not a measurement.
{"material": "amorphous Zn₇₈In₂₂ oxide", "family": "amorphous oxide semiconductors", "design": {"base": "Zn", "second": "In", "second_percent": 22, "third": null, "third_percent": 0, "fourth": null, "fourth_percent": 0}, "nominal_atomic_percent": {"In": 10.43, "O": 52.61, "Zn": 36.97}, "method": "One cell of this glass, which learned potentials quenched from the melt and DFT then relaxed. One cell's values scatter about the glass's. Springs kept the hot anions from pairing. So fast a quench leaves more disorder than a real glass has, and the composition may really crystallise or unmix. VASP then calculated the cells in r²SCAN+rVV10 at one k-point, without spin. A cell counts as relaxed if no force is over 0.15 eV/Å. A learned potential proposes how the ions follow a strain or a field, and directions in which it slides are pinned. That can leave one cell's modulus a fifth too high. The moduli are Voigt's averages, an upper bound. Neighbours are counted within 1.32 times the cation's usual distance to its three nearest anions, and their means are over the cations. The mean bond length averages each kind of bond's median. The formation energy is from the elements' crystals and molecules, whose runs had their own cutoff and k-meshes, with no correction. The electrons' responses are plain r²SCAN's. ε∞ is from our DFT code, by perturbation theory on a 3×3×3 mesh, with the cells as VASP had relaxed them. The ions' part of κ is VASP's, with Born charges from a finite field at one k-point. The spectrum is VASP's, of independent electrons on a 3×3×3 mesh, with the empty bands raised by HSE06's shift. Tauc's line is fitted where α is 30,000 to 200,000 per cm, and no gap is given where it ends well below the cells' lowest transitions. The index is at 633 nm, from our DFT code's ε∞, with that spectrum's dispersion.", "check_against_measurements": {"summary": "Against measurements on dense films and bulk glasses of oxides and oxynitrides, this method's mean error, and its root-mean-square error in a change, were: density 1% low and 5% (45 cases); Young's modulus 18% low and 21% (29 cases); index 1% high and 3% (34 cases); dielectric constant κ 3% low and 37% (76 cases); Tauc gap 13% low and 23% (31 cases, and 1 with no value). Over amorphous materials of all sorts, they were 1% high and 2% for 50 bond lengths, and 1% high and 13% for 53 coordination numbers. No formation energy or thermal conductivity was compared. Those cases had ε∞ from VASP's finite field at one k-point, so the index and κ with our DFT code's ε∞ haven't been compared with measurements.", "properties": {"density": {"bar": "met", "least_change_taken_as_resolved": "12%"}, "Young's modulus": {"bar": "missed, with an error in a change of 21% (23% among films), against a bar of 11% and 64% for predicting no change", "least_change_taken_as_resolved": "26%"}, "refractive index": {"bar": "missed, with an error in a change of 4.1% among films, against a bar of 3.5% and 19% for predicting no change", "least_change_taken_as_resolved": "7%"}, "dielectric constant κ": {"bar": "missed, with an error in a change of 37% (45% among films), against a bar of 15% and 90% for predicting no change", "least_change_taken_as_resolved": "57%"}, "mean bond length": {"bar": "missed, with an error in a change of 2.7% among films, against a bar of 2% and 22% for predicting no change", "least_change_taken_as_resolved": "4%"}, "mean coordination number": {"bar": "missed, with an error in a change of 13% (15% among films), against a bar of 10% and 69% for predicting no change", "least_change_taken_as_resolved": "17%"}}}, "atoms_in_the_cell": {"In": 10, "O": 51, "Zn": 36}, "density_g_per_cm3": 5.877, "youngs_modulus_gpa": 85.684, "mean_coordination": 4.457, "mean_bond_length_angstrom": 2.036, "formation_energy_ev_per_atom": -1.562, "static_dielectric_constant": 12.733, "refractive_index": 2.215, "bulk_modulus_gpa": 95.144, "shear_modulus_gpa": 31.737, "electronic_dielectric_constant": 4.467, "hse06_gap_between_levels_at_gamma_ev": 2.083, "failures": [], "structure_from_the_learned_potential": {"cubic_cell_side_angstrom": 10.713, "positions_angstrom": {"In": [[1.415, 3.274, 2.465], [4.456, 5.161, 7.397], [4.402, 6.809, 10.147], [9.574, 3.16, 5.451], [2.285, 0.171, 8.274], [4.044, 8.521, 2.252], [4.348, 4.832, 2.53], [4.474, 10.151, 5.157], [5.331, 2.586, 5.471], [6.956, 10.485, 2.433]], "O": [[6.795, 10.442, 0.425], [1.42, 7.099, 5.946], [0.886, 9.422, 7.603], [3.295, 3.249, 1.424], [3.56, 9.716, 7.086], [6.09, 0.656, 5.638], [10.011, 9.835, 1.535], [0.331, 2.356, 4.032], [7.254, 2.618, 9.658], [10.498, 4.971, 5.144], [10.449, 2.185, 1.02], [7.134, 5.263, 7.808], [2.137, 1.087, 2.149], [8.687, 7.101, 1.805], [2.445, 4.595, 6.993], [1.956, 8.526, 2.042], [8.032, 9.513, 3.926], [0.688, 7.6, 10.175], [9.456, 0.944, 5.92], [1.375, 10.669, 10.207], [3.805, 1.026, 9.632], [7.83, 1.473, 3.16], [3.227, 6.12, 1.002], [6.273, 4.558, 1.505], [6.428, 7.022, 10.47], [5.169, 3.013, 3.438], [5.191, 5.328, 5.446], [9.277, 0.204, 9.101], [0.719, 4.911, 1.119], [4.501, 4.67, 9.605], [5.326, 6.889, 2.747], [4.914, 10.403, 2.837], [6.258, 9.904, 8.729], [3.971, 8.827, 0.099], [0.97, 10.124, 4.458], [0.074, 7.25, 3.523], [9.895, 3.254, 7.584], [5.842, 8.45, 5.82], [3.568, 8.391, 4.343], [8.775, 8.006, 9.53], [2.382, 5.019, 3.478], [8.205, 6.503, 4.825], [1.28, 1.551, 7.09], [2.025, 3.09, 9.567], [4.044, 7.183, 8.105], [9.174, 4.969, 9.928], [3.483, 1.319, 4.857], [4.984, 3.119, 7.375], [8.95, 3.999, 2.638], [7.485, 3.414, 5.186], [9.315, 8.461, 6.496]], "Zn": [[2.369, 8.07, 7.238], [7.68, 8.277, 5.466], [3.874, 2.767, 8.82], [7.146, 8.817, 10.107], [5.235, 8.772, 7.612], [1.941, 8.901, 0.082], [1.187, 3.454, 7.822], [10.252, 0.49, 0.061], [8.269, 3.779, 8.486], [10.072, 1.293, 7.757], [10.138, 6.816, 5.727], [10.472, 9.899, 5.909], [7.841, 6.338, 9.188], [7.388, 0.76, 9.331], [4.984, 10.39, 10.202], [6.921, 6.427, 1.625], [1.763, 5.222, 5.329], [9.782, 8.117, 0.509], [9.599, 1.915, 2.721], [7.111, 3.395, 3.073], [1.012, 10.276, 2.483], [3.915, 1.53, 2.889], [1.625, 8.248, 4.377], [9.514, 3.919, 0.786], [1.583, 1.218, 5.127], [7.168, 5.252, 5.845], [9.411, 8.525, 3.039], [9.378, 5.736, 3.388], [2.589, 4.503, 0.039], [1.49, 6.463, 2.215], [6.062, 3.833, 10.461], [2.356, 1.564, 0.25], [9.923, 8.973, 8.392], [0.098, 5.861, 10.179], [7.841, 0.56, 5.051], [4.999, 7.064, 4.73]]}}, "structure_relaxed_by_dft": {"cubic_cell_side_angstrom": 10.685, "positions_angstrom": {"In": [[1.393, 3.287, 2.454], [4.564, 5.148, 7.409], [4.401, 6.804, 10.135], [9.557, 3.142, 5.418], [2.275, 0.177, 8.235], [4.016, 8.489, 2.235], [4.35, 4.816, 2.557], [4.446, 10.107, 5.139], [5.294, 2.563, 5.469], [6.913, 10.458, 2.441]], "O": [[6.756, 10.451, 0.436], [1.415, 7.054, 5.979], [0.884, 9.406, 7.566], [3.288, 3.252, 1.424], [3.554, 9.687, 7.073], [6.059, 0.633, 5.602], [9.971, 9.802, 1.524], [0.325, 2.337, 4.003], [7.268, 2.633, 9.666], [10.514, 4.935, 5.147], [10.41, 2.186, 0.99], [7.033, 5.3, 7.766], [2.116, 1.089, 2.125], [8.709, 7.068, 1.798], [2.53, 4.57, 7.01], [1.934, 8.504, 1.998], [7.998, 9.476, 3.916], [0.712, 7.556, 10.076], [9.446, 0.941, 5.908], [1.352, 10.645, 10.157], [3.766, 1.052, 9.59], [7.806, 1.458, 3.161], [3.235, 6.117, 1.027], [6.269, 4.553, 1.533], [6.419, 7.034, 10.468], [5.151, 2.989, 3.437], [5.16, 5.267, 5.397], [9.238, 0.204, 9.063], [0.702, 4.916, 1.134], [4.502, 4.661, 9.607], [5.326, 6.888, 2.745], [4.871, 10.366, 2.839], [6.253, 9.906, 8.705], [3.965, 8.823, 0.084], [0.961, 10.087, 4.436], [0.09, 7.233, 3.529], [9.852, 3.269, 7.555], [5.818, 8.41, 5.806], [3.537, 8.35, 4.322], [8.752, 7.993, 9.513], [2.386, 5.007, 3.482], [8.196, 6.466, 4.78], [1.275, 1.581, 7.076], [1.978, 3.12, 9.544], [4.062, 7.157, 8.094], [9.126, 4.965, 9.879], [3.465, 1.314, 4.863], [5.044, 3.083, 7.393], [8.941, 3.974, 2.636], [7.473, 3.377, 5.192], [9.289, 8.41, 6.477]], "Zn": [[2.377, 8.028, 7.26], [7.653, 8.228, 5.45], [3.803, 2.797, 8.757], [7.142, 8.831, 10.104], [5.238, 8.756, 7.605], [1.936, 8.883, 0.045], [1.158, 3.503, 7.781], [10.206, 0.483, 0.049], [8.207, 3.796, 8.428], [10.055, 1.307, 7.751], [10.115, 6.766, 5.73], [10.433, 9.867, 5.889], [7.796, 6.34, 9.172], [7.36, 0.782, 9.293], [4.96, 10.406, 10.167], [6.933, 6.42, 1.646], [1.821, 5.198, 5.349], [9.8, 8.072, 0.495], [9.57, 1.867, 2.69], [7.095, 3.371, 3.078], [1.013, 10.241, 2.468], [3.886, 1.527, 2.875], [1.608, 8.212, 4.413], [9.441, 3.901, 0.762], [1.562, 1.218, 5.114], [7.149, 5.227, 5.779], [9.395, 8.508, 3.043], [9.397, 5.712, 3.354], [2.611, 4.512, 0.036], [1.49, 6.462, 2.211], [6.044, 3.81, 10.473], [2.311, 1.584, 0.233], [9.903, 8.939, 8.365], [0.113, 5.811, 10.136], [7.823, 0.544, 5.06], [4.962, 7.029, 4.729]]}}, "run_times": ["melt and quench on the learned potential PET-MAD-S 1.6, 6 runs (95 to 99 atoms): 1,746 to 4,964 s each on 16 vCPUs (AMD EPYC, Intel Xeon).", "r²SCAN response to a field in our DFT code, 4 runs (97 to 99 atoms): 28 to 34 s each on one H100."]}